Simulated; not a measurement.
{"formula": "Ge2SeS", "space_group": "R3m", "property": "vacancy", "of": {"defect": "Se vacancy", "charge": 0}, "method": {"name": "r²SCAN+rVV10 supercell, relaxed in a fixed cell", "program": "dft", "known_error": "In 25 pure metals the vacancy's energy was 0.3 eV from the measured one on average and up to 1.1 eV off, and five vacancies other than O's in compounds with a gap were 0.2 to 1.1 eV too low; no alloy or metallic compound was checked, and of magnetic compounds only two oxides, whose O vacancies were 0.3 and 0.9 eV too high."}, "notes": ["It is in a supercell of 64 atoms that repeats every 12.2 Å.", "In the compound the chemical potential of Se is at most its element's, and wherever it is lower, the vacancy costs less by as much.", "Only the neutral defect was calculated, though in a crystal with a gap a charged one may cost less."], "caution": "The crystal's structure or ground state is in some doubt; see the notes after the results.", "values": {"formation_energy_with_its_atom_put_in_its_element_eV": 2.2, "the_same_with_no_atom_moved_eV": 2.61, "element_as": "trigonal Se (space group P3_121)", "change_of_net_moment_muB": 0.0}, "structure": {"cell": {"a": 3.591, "c": 26.787}, "sites": [["Ge", "3a", 0, 0, 0], ["Ge", "3a", 0, 0, 0.164], ["Se", "3a", 0, 0, 0.5513], ["S", "3a", 0, 0, 0.3819]], "relaxed_in": "r²SCAN+rVV10", "starting_structure": "a calculated one from the Alexandria database"}, "ground_state": {"method": "r²SCAN+rVV10", "program": "dft", "energy_above_hull_meV_per_atom": 96, "magnetic_order": "none"}, "notes_on_the_results": {"notes": ["Relaxing moves the nearest atoms: 3 Ge by 0.41 Å inwards. The distances that shorten by 0.4 Å or more, to under 3.6 Å, are 3 Ge–Ge from 3.59 to 2.89 Å.", "The crystal's gap in r²SCAN+rVV10 is 0.38 eV, and the vacancy leaves no level deep in it, and no free electrons or holes. Its filled levels lie in the valence band or near it, so any electrons that it frees lie that low, which doesn't rule out a deep donor.", "A learned potential (PET-OMat) gave DFT its first guess. It also pushed the atoms around this vacancy to look for other minima, and the lowest that it reached in that way led DFT to the same energy as another starting structure. From the undistorted crystal, DFT reached the same energy.", "The remaining notes are on the crystal's structure and ground state.", "Another structure of this formula, one from the Materials Project in space group Pmc2_1, lies 65 meV per atom below the crystal.", "In r²SCAN+rVV10, a gap as narrow as this crystal's is often half the real one, or less."]}, "run_times": {"this_property": ["The learned potential PET-OMat, relaxations of a supercell with a vacancy (63 atoms, 1 defect position): 39 s on 16 vCPUs (AMD EPYC).", "r²SCAN+rVV10 relaxation in a fixed cell, 4 runs (9 k-points): from 53 s to 81 s (both of those: 63 atoms, 8 steps) on 16 vCPUs (AMD EPYC), summing to 4.1 min.", "r²SCAN+rVV10 single point, 8 runs (63 atoms): from 16 s (9 k-points) to 77 s (9 k-points, spin-polarised) on 16 vCPUs, summing to 5.9 min.", "r²SCAN+rVV10 single point, 2 runs (4 atoms): 7 s (144 k-points) and 9 s (432 k-points) on 4 vCPUs (AMD EPYC).", "Together these used 2.9 vCPU-hours.", "Its runs, timed or not, include those on the perfect crystal, but not any shared ones behind its element's energy."]}}